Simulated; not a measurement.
{"material": "Re(0001) on ZrSiO₄(101) (zircon structure)", "family": "metal films on oxides and halides", "design": {"metal": "Re(0001)", "substrate": "ZrSiO4(101)"}, "interface": "Re(0001) on ZrSiO₄(101) (zircon structure)", "metal_structure": "hcp", "model": "A clean film on a clean face, at 0 K. It is strained to a common cell with at least six of its atoms to a layer, and never to a smaller one or a multiple of that, even where the two lattices match, so it usually meets the face at many different sites. The work of adhesion is the work to part them, or twice the metal's surface energy if that is less. The contact angle follows from it by the Young–Dupré equation.", "method": "r²SCAN+rVV10 with PAW at 450 eV, in the DFT code. The learned potential PET-MAD searched for the face's reconstruction and the film's placing, and DFT relaxed the lowest that it found, with the ceramic's lower half held and the film's outer layers rigid. There is no dipole correction. Each material's crystal and surface energy, and an insulator's band edges, were calculated once beforehand, and aren't among this design's timed runs.", "check_against_measurements": {"summary": "The work of adhesion was compared with published wetting, mostly read at second hand (Harding 1970, Ogino 1973, Li 1992, Gladkikh 2015, and others). Nearly all is of liquid drops, whose works were divided by 0.78, the median ratio of the liquids' measured tensions to the calculated surface energies. On 46 pairs, changes were 0.73 J/m² off, against 0.84 for predicting none, but changes of substrate alone were no better than predicting none, and Fe, Co and Ni on silica came out about 1 J/m² too low. So the least change is supported only for a change of metal. A single contact angle, fitted to all pairs, does better, at 0.60. Pairs that reacted in the laboratory were left out, though some are allowed here, such as Ti on MgO. The angle was not scored, and the height and the barrier are unchecked. Three pairs that were found later, on Y₂O₃ and BaTiO₃, were missed by 0.4 to 0.6 J/m², and leave those figures nearly as they are. Only 16 of the listed crystals were compared, so the rest are unchecked, as are films of Sb, Bi and compounds.", "properties": {"work of adhesion": {"bar": "missed, with an error in a change of 0.73 J/m² where at most 0.45 was allowed, and 73% of signs right where 80% were needed", "least_change_taken_as_resolved": "0.8 J/m²"}}, "failed": {"a work of adhesion's change between two substrates": "an error in a change of 0.68 J/m², against a bar of 0.45 and 0.60 for predicting no change"}}, "work_of_adhesion_J_per_m2": 1.25, "work_to_part_J_per_m2": 1.25, "work_to_part_before_sides_relax_J_per_m2": 2.07, "work_to_part_by_PET_MAD_J_per_m2": 1.12, "given_back_as_sides_relax_J_per_m2": {"film": 0.48, "ceramic": 0.33}, "contact_angle_degrees": 128, "metal_surface_energy_J_per_m2": 3.21, "ceramic_surface_energy_mean_of_both_faces_J_per_m2": 1.92, "first_layer_above_highest_ceramic_atom_angstrom": 2.31, "first_layer_to_nearest_ceramic_atom": {"Re–Zr": {"least_angstrom": 2.72, "mean_angstrom": 3.24, "film_atoms": 14, "film_atoms_near_the_least": 5, "near_means_within_angstrom": 0.35}, "Re–O": {"least_angstrom": 2.16, "mean_angstrom": 2.83, "film_atoms": 14, "film_atoms_near_the_least": 5, "near_means_within_angstrom": 0.35}, "Re–Si": {"least_angstrom": 2.79, "mean_angstrom": 3.83, "film_atoms": 14, "film_atoms_near_the_least": 1, "near_means_within_angstrom": 0.35}}, "in_the_top_angstrom_of_a_cell_of_the_bare_face": "4 O, 1 Zr and 1 Si", "area_angstrom2": 88.3, "film_principal_strains": [0.0148, -0.0523], "angle_as_laid_between_film_shortest_in_plane_bond_and_face_shortest_repeat_degrees": 0.0, "k_mesh": [5, 2, 1], "electron_barrier_with_HSE06_edges_eV": 2.75, "ceramic_HSE06_gap_on_its_mesh_eV": 6.51, "barrier_range_over_the_middle_atoms_eV": 0.87, "barrier_definition": "The bulk's HSE06 conduction edge, lined up on the electrostatic potential at the slab's middle atoms, less the slab's r²SCAN+rVV10 Fermi level. The range is the span of those atoms' line-ups. That span is between single sites of a thin, relaxed slab, and isn't the mean's error. In 173 test designs the innermost atoms alone moved the mean by at most about 0.25 eV.", "bulk_HSE06_and_r2SCAN_edges_seconds_on_16_CPUs": 24, "structure_relaxed_by_PET_MAD": {"cell_angstrom": [[5.548, 0.0, 0.0], [0.709, 15.924, 0.0], [0.0, 0.0, 27.431]], "elements": ["Zr", "Zr", "Zr", "O", "O", "O", "O", "O", "O", "O", "O", "O", "O", "O", "O", "Si", "Si", "Si", "Si", "Si", "Si", "O", "O", "O", "O", "O", "O", "O", "O", "O", "O", "O", "O", "Zr", "Zr", "Zr", "Zr", "Zr", "Zr", "O", "O", "O", "O", "O", "O", "O", "O", "O", "O", "O", "O", "Si", "Si", "Si", "Si", "Si", "Si", "O", "O", "O", "O", "O", "O", "O", "O", "O", "O", "O", "O", "Zr", "Zr", "Zr", "Re", "Re", "Re", "Re", "Re", "Re", "Re", "Re", "Re", "Re", "Re", "Re", "Re", "Re", "Re", "Re", "Re", "Re", "Re", "Re", "Re", "Re", "Re", "Re", "Re", "Re", "Re", "Re", "Re", "Re", "Re", "Re", "Re", "Re", "Re", "Re", "Re", "Re", "Re", "Re", "Re", "Re", "Re", "Re", "Re", "Re", "Re", "Re", "Re", "Re", "Re", "Re", "Re", "Re", "Re", "Re"], "positions_angstrom": [[0.808, 1.458, 5.588], [4.743, 6.766, 5.588], [3.13, 12.074, 5.588], [1.8, 3.21, 5.5], [5.735, 8.518, 5.5], [4.122, 13.826, 5.5], [3.356, 5.307, 5.5], [1.743, 10.615, 5.5], [5.678, 15.923, 5.5], [4.733, 2.661, 5.89], [3.12, 7.969, 5.89], [1.507, 13.277, 5.89], [2.374, 0.297, 6.271], [0.762, 5.605, 6.271], [4.696, 10.913, 6.271], [2.102, 4.612, 6.243], [0.489, 9.92, 6.243], [4.424, 15.228, 6.243], [4.793, 2.616, 7.475], [3.18, 7.924, 7.475], [1.567, 13.232, 7.475], [0.576, 1.629, 7.636], [4.51, 6.937, 7.636], [2.898, 12.245, 7.636], [2.226, 4.519, 7.909], [0.613, 9.827, 7.909], [4.548, 15.135, 7.909], [3.516, 2.037, 8.271], [1.903, 7.345, 8.271], [5.838, 12.653, 8.271], [4.976, 4.005, 8.271], [3.363, 9.313, 8.271], [1.75, 14.621, 8.271], [2.096, 0.502, 8.592], [0.483, 5.81, 8.592], [4.418, 11.118, 8.592], [3.166, 3.807, 9.629], [1.602, 9.103, 9.649], [5.542, 14.41, 9.634], [0.331, 0.298, 10.058], [4.236, 5.568, 10.0], [2.659, 10.917, 9.985], [1.771, 2.286, 10.042], [5.736, 7.533, 10.084], [4.14, 12.883, 10.004], [1.428, 5.089, 10.435], [5.386, 10.395, 10.427], [3.794, 15.704, 10.366], [4.649, 2.669, 10.667], [3.137, 7.997, 10.636], [1.528, 13.293, 10.661], [0.462, 1.727, 10.821], [4.392, 6.966, 10.799], [2.844, 12.311, 10.782], [1.488, 5.063, 12.089], [5.664, 10.225, 12.033], [3.967, 15.545, 11.973], [2.798, 4.091, 12.218], [1.48, 9.362, 11.889], [5.27, 14.566, 11.967], [0.549, 1.732, 12.423], [4.327, 6.77, 12.396], [2.969, 12.25, 12.375], [0.195, 4.436, 12.887], [4.59, 9.419, 12.937], [2.709, 14.997, 12.868], [3.457, 0.953, 12.901], [1.583, 6.506, 12.869], [5.93, 11.56, 12.927], [4.377, 2.914, 12.78], [2.886, 8.167, 12.798], [1.254, 13.414, 12.78], [6.176, 15.929, 15.264], [7.484, 18.151, 15.263], [6.298, 11.414, 15.12], [7.674, 13.724, 15.416], [8.977, 15.904, 14.739], [4.686, 18.112, 15.403], [5.387, 4.527, 15.089], [6.729, 6.806, 15.05], [7.762, 9.159, 15.344], [9.071, 11.448, 15.263], [4.84, 13.702, 15.331], [8.153, 4.492, 15.263], [9.499, 6.762, 15.262], [4.989, 9.139, 15.1], [6.258, 14.382, 17.506], [7.603, 16.633, 17.382], [6.423, 9.856, 17.421], [7.745, 12.085, 17.443], [9.062, 14.402, 17.493], [4.797, 16.624, 17.475], [6.122, 18.937, 17.43], [6.67, 5.293, 17.311], [7.974, 7.524, 17.41], [9.263, 9.817, 17.404], [4.979, 12.094, 17.407], [8.846, 18.944, 17.481], [9.485, 5.265, 17.418], [5.227, 7.565, 17.38], [6.21, 15.912, 19.706], [7.5, 18.186, 19.706], [6.404, 11.362, 19.706], [7.694, 13.637, 19.706], [8.984, 15.912, 19.706], [4.726, 18.186, 19.706], [5.308, 4.537, 19.706], [6.598, 6.812, 19.706], [7.888, 9.087, 19.706], [9.178, 11.362, 19.706], [4.92, 13.637, 19.706], [8.081, 4.537, 19.706], [9.371, 6.812, 19.706], [5.114, 9.087, 19.706], [6.275, 14.395, 21.931], [7.565, 16.67, 21.931], [6.468, 9.845, 21.931], [7.758, 12.12, 21.931], [9.049, 14.395, 21.931], [4.791, 16.67, 21.931], [6.081, 18.945, 21.931], [6.662, 5.296, 21.931], [7.952, 7.57, 21.931], [9.242, 9.845, 21.931], [4.985, 12.12, 21.931], [8.855, 18.945, 21.931], [9.436, 5.296, 21.931], [5.178, 7.57, 21.931]]}, "structure_relaxed_by_DFT": {"cell_angstrom": [[5.548, 0.0, 0.0], [0.709, 15.924, 0.0], [0.0, 0.0, 27.431]], "elements": ["Zr", "Zr", "Zr", "O", "O", "O", "O", "O", "O", "O", "O", "O", "O", "O", "O", "Si", "Si", "Si", "Si", "Si", "Si", "O", "O", "O", "O", "O", "O", "O", "O", "O", "O", "O", "O", "Zr", "Zr", "Zr", "Zr", "Zr", "Zr", "O", "O", "O", "O", "O", "O", "O", "O", "O", "O", "O", "O", "Si", "Si", "Si", "Si", "Si", "Si", "O", "O", "O", "O", "O", "O", "O", "O", "O", "O", "O", "O", "Zr", "Zr", "Zr", "Re", "Re", "Re", "Re", "Re", "Re", "Re", "Re", "Re", "Re", "Re", "Re", "Re", "Re", "Re", "Re", "Re", "Re", "Re", "Re", "Re", "Re", "Re", "Re", "Re", "Re", "Re", "Re", "Re", "Re", "Re", "Re", "Re", "Re", "Re", "Re", "Re", "Re", "Re", "Re", "Re", "Re", "Re", "Re", "Re", "Re", "Re", "Re", "Re", "Re", "Re", "Re", "Re", "Re", "Re", "Re"], "positions_angstrom": [[0.808, 1.458, 5.588], [4.743, 6.766, 5.588], [3.13, 12.074, 5.588], [1.8, 3.21, 5.5], [5.735, 8.518, 5.5], [4.122, 13.826, 5.5], [3.356, 5.307, 5.5], [1.743, 10.615, 5.5], [5.678, 15.923, 5.5], [4.733, 2.661, 5.89], [3.12, 7.969, 5.89], [1.507, 13.277, 5.89], [2.374, 0.297, 6.271], [0.762, 5.605, 6.271], [4.696, 10.913, 6.271], [2.102, 4.612, 6.243], [0.489, 9.92, 6.243], [4.424, 15.228, 6.243], [4.793, 2.616, 7.475], [3.18, 7.924, 7.475], [1.567, 13.232, 7.475], [0.576, 1.629, 7.636], [4.51, 6.937, 7.636], [2.898, 12.245, 7.636], [2.226, 4.519, 7.909], [0.613, 9.827, 7.909], [4.548, 15.135, 7.909], [3.516, 2.037, 8.271], [1.903, 7.345, 8.271], [5.838, 12.653, 8.271], [4.976, 4.005, 8.271], [3.363, 9.313, 8.271], [1.75, 14.621, 8.271], [2.096, 0.502, 8.592], [0.483, 5.81, 8.592], [4.418, 11.118, 8.592], [3.174, 3.806, 9.657], [1.604, 9.096, 9.662], [5.561, 14.392, 9.634], [0.339, 0.296, 10.032], [4.239, 5.58, 9.992], [2.673, 10.908, 9.979], [1.775, 2.27, 10.031], [5.732, 7.538, 10.071], [4.138, 12.869, 9.99], [1.413, 5.089, 10.407], [5.398, 10.404, 10.409], [3.811, 15.676, 10.295], [4.662, 2.673, 10.65], [3.132, 7.989, 10.63], [1.536, 13.275, 10.649], [0.458, 1.722, 10.809], [4.396, 6.971, 10.806], [2.848, 12.3, 10.782], [1.501, 5.042, 12.065], [5.661, 10.244, 12.027], [3.995, 15.531, 11.891], [2.826, 4.072, 12.107], [1.472, 9.361, 11.884], [5.293, 14.557, 11.904], [0.528, 1.692, 12.41], [4.347, 6.799, 12.406], [2.972, 12.239, 12.377], [0.222, 4.396, 12.861], [4.557, 9.448, 12.896], [2.739, 14.974, 12.768], [3.432, 0.963, 12.767], [1.638, 6.477, 12.838], [5.922, 11.592, 12.897], [4.381, 2.895, 12.807], [2.888, 8.182, 12.805], [1.28, 13.418, 12.803], [6.17, 15.948, 15.222], [7.518, 18.122, 15.269], [6.295, 11.451, 15.158], [7.644, 13.778, 15.439], [8.93, 15.938, 14.585], [4.722, 18.098, 15.408], [5.393, 4.503, 15.148], [6.718, 6.802, 15.081], [7.75, 9.154, 15.353], [9.064, 11.476, 15.267], [4.823, 13.763, 15.363], [8.158, 4.471, 15.291], [9.497, 6.763, 15.266], [4.991, 9.158, 15.112], [6.268, 14.374, 17.488], [7.611, 16.625, 17.358], [6.422, 9.864, 17.37], [7.75, 12.097, 17.407], [9.058, 14.405, 17.471], [4.798, 16.614, 17.424], [6.123, 18.926, 17.411], [6.686, 5.295, 17.299], [7.993, 7.541, 17.373], [9.264, 9.83, 17.377], [4.972, 12.103, 17.385], [8.872, 18.938, 17.442], [9.496, 5.273, 17.379], [5.234, 7.569, 17.322], [6.199, 15.92, 19.711], [7.489, 18.194, 19.711], [6.392, 11.37, 19.711], [7.682, 13.645, 19.711], [8.973, 15.92, 19.711], [4.715, 18.194, 19.711], [5.296, 4.545, 19.711], [6.586, 6.82, 19.711], [7.876, 9.095, 19.711], [9.166, 11.37, 19.711], [4.909, 13.645, 19.711], [8.07, 4.545, 19.711], [9.36, 6.82, 19.711], [5.102, 9.095, 19.711], [6.263, 14.403, 21.936], [7.554, 16.678, 21.936], [6.457, 9.854, 21.936], [7.747, 12.128, 21.936], [9.037, 14.403, 21.936], [4.78, 16.678, 21.936], [6.07, 18.953, 21.936], [6.651, 5.304, 21.936], [7.941, 7.579, 21.936], [9.231, 9.854, 21.936], [4.973, 12.128, 21.936], [8.844, 18.953, 21.936], [9.424, 5.304, 21.936], [5.167, 7.579, 21.936]]}, "run_times": ["search of a film's placings with PET-MAD (128 atoms): 130 s on 16 vCPUs (AMD EPYC).", "r²SCAN+rVV10 relaxation of a slab, 5 runs (56 to 128 atoms): 47 to 557 s each on 16 vCPUs (AMD EPYC, Intel Xeon).", "r²SCAN+rVV10 levels of a slab (128 atoms): 111 s on 16 vCPUs (Intel Xeon)."]}